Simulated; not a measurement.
{"formula": "La2H5", "space_group": "I4_1/amd", "property": "Bader charges", "method": {"name": "r²SCAN, with Bader's analysis of the density", "program": "our DFT code", "known_error": "In our tests on over 100 crystals, our DFT code's and VASP's mean charges of an element differed by 0.01 e in the median, and by about 0.3 e at most, in perchlorates, where our DFT code's match a calculation with all the electrons."}, "notes": ["Sites are numbered by element in the order of the structure's list, and are given only where an element's atoms differ by 0.05 e or more.", "A Bader charge is not an oxidation state: in a salt it's usually smaller, and in an alloy it also counts how the atoms share the space.", "Our own script averages the atoms' charges, and gives any maximum of the density on a bond between two like atoms of a non-metal or metalloid to those atoms.", "Electrons between the atoms, as in an electride, count as an atom's unless the density has a maximum there."], "values": {"mean_charges_e": {"La": 1.72, "H": -0.69}, "charges_of_unlike_sites_e": {"H1": -0.6, "H2": -0.71}, "mean_basin_volumes_Å3": {"La": 21.6, "H": 9.1}}, "structure": {"origin_choice": 2, "cell": {"a": 5.593, "c": 11.325}, "sites": [["La", "8e", 0, 0.25, 0.1209], ["H", "4a", 0, 0.75, 0.125], ["H", "16f", 0.2695, 0, 0]], "relaxed_in": "r²SCAN", "starting_structure": "a calculated one from the Materials Project"}, "ground_state": {"method": "r²SCAN", "program": "our DFT code", "energy_above_hull_meV_per_atom": 0, "magnetic_order": "none"}, "notes_on_the_results": {"notes": ["The remaining notes are on the crystal's structure and ground state.", "The crystal's relaxation began in space group I4_1md with 14 atoms in the primitive cell, and ended within 0.03 Å of the higher symmetry of space group I4_1/amd."]}, "run_times": {"this_property": ["Our DFT code, r²SCAN single point with Bader charges (14 atoms, 600 k-points): 12 s on 4 vCPUs (AMD EPYC)."]}}